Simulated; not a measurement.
{"formula": "MoSeS", "space_group": "P6_3mc", "property": "refractive index and optical absorption", "method": {"name": "r²SCAN+rVV10 by independent particles, moved to HSE06's gap, without excitons, local fields, phonons or spin–orbit coupling", "program": "dft", "known_error": "In our tests on 54 crystals with direct gaps over 1.2 eV, it missed the refractive index measured below the gap by 3% on average, while Abbe numbers were about a quarter too high, and absorption near the edge was often only half the measured."}, "notes": ["Local fields would lower the index and the absorption most for light polarised perpendicular to its layers. In our tests on four layered semiconductors, that index less the one within the layers was 0.2 to 0.6 too high, so a large birefringence may be half the real one, and a small one many times too small or of the wrong sign.", "The onsets share the error of HSE06's gap. In our tests on 150 semiconductors to which it gave 1 to 4 eV, HSE06 missed the measured gap by 0.3 eV on average, and was up to about 1 eV too narrow in ionic ones."], "caution": "Some of these results are doubtful; see the notes after them.", "values": {"refractive_index_at_long_wavelengths": 3.53, "electronic_permittivity": 12.6, "refractive_index_at_589_nm": 4.51, "refractive_index_at_589_nm_by_polarisation": {"across c": 5.11, "along c": 3.32}, "birefringence_at_long_wavelengths": 0.77, "birefringence_at_589_nm": 1.788, "abbe_number": null, "onset_of_direct_absorption_at_1_per_μm_eV": 1.96, "onset_above_band_gap_eV": 0.6, "onset_of_direct_absorption_at_10_per_μm_eV": 2.1, "direct_absorption_at_589_nm_per_μm": 11, "efficiency_of_an_ideal_solar_cell_0.5_μm_thick_by_direct_absorption_percent": 14.7}, "structure": {"cell": {"a": 3.238, "c": 12.733}, "sites": [["Mo", "2b", "1/3", "2/3", 0], ["Se", "2b", "1/3", "2/3", 0.367], ["S", "2b", "1/3", "2/3", 0.6195]], "relaxed_in": "r²SCAN+rVV10", "starting_structure": "a calculated one from the Open Quantum Materials Database"}, "ground_state": {"method": "r²SCAN+rVV10", "program": "dft", "energy_above_hull_meV_per_atom": 6, "magnetic_order": "none"}, "notes_on_the_results": {"notes": ["Every transition is moved up by 0.34 eV, which makes the least direct gap 1.96 eV, as in HSE06. The band gap in HSE06 is 1.36 eV, and without phonons nothing is absorbed between the two.", "The transition across r²SCAN+rVV10's least direct gap, at K, is allowed: its Kane energy 2|p|²/m is 2.35 eV, as a mean over polarisations (3.5 across c and 0.00 along c). That is summed over the 2 transitions within about 0.03 eV of the lowest.", "Some polarisation reaches 1 per μm at 1.96 eV, and at 2.52 eV all of them do, a spread of 0.56 eV. By axis, it is first reached at 1.96 eV across c and 2.52 eV along c.", "Up to 9 eV, the mean ε₂, smoothed, has peaks of 19 at 3.2 eV, 15 at 4.6 eV and 15 at 5.7 eV.", "Light of 589 nm lies above the direct gap, so the index there is the real part of a complex one, which we haven't tested and which can change fast with the wavelength. The mean index rises by 0.5731 from 656 to 486 nm, for an Abbe number of 6.1, which doesn't count, since the crystal absorbs at or near those wavelengths.", "The mean indices, the absorption, its onsets and the efficiency are from n and k averaged over the three principal polarisations, whose permittivities are the eigenvalues of the complex tensor. The electronic permittivity is the mean of those eigenvalues in the static limit, and so needn't be the mean index squared. At 589 nm the three polarisations have indices of 3.32, 5.11 and 5.11, and coefficients 4πk/λ of 0.02, 16 and 16 per μm. Where the polarisations differ much, a real film or powder can be far from their mean, depending on its grains' size and orientation.", "Sunlight (AM1.5G) offers 34.3 mA/cm² above the band gap of 1.36 eV, of which a film 500 nm thick on a mirror, with no reflection at its front, absorbs 15.3 by direct transitions. With only the radiative loss of a perfect absorber with that gap, a film's efficiency would be 14.7%. With so indirect a gap a real film also absorbs with a phonon's help, as silicon does, and could be far more efficient.", "The remaining notes are on the crystal's structure and ground state.", "At its size, the gap in r²SCAN+rVV10 is typically 20 to 40% too narrow, by our tests, and can be under half the real one."]}, "run_times": {"this_property": ["HSE06 single point with band energies (6 atoms, 243 k-points, bands at 3 k-points): 27 s on 16 vCPUs (AMD EPYC).", "HSE06 single point (6 atoms, 243 k-points): 22 s on 16 vCPUs (AMD EPYC).", "r²SCAN+rVV10 single point with independent-particle optics, 2 runs (6 atoms, 363 k-points): 11 s (1 k-point for the optics, 21 empty bands) and 2.6 min (34 empty bands) on 4 vCPUs (AMD EPYC).", "Together these used 24 vCPU-minutes."]}}